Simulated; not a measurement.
{"formula": "RbK2PuF6", "space_group": "P2_1/c", "property": "orbital make-up of the electronic states", "method": {"name": "r²SCAN+U (U = 1 eV on Pu), with Löwdin's projections of the states", "program": "dft", "known_error": "We haven't tested it with a U on an f shell, and without a U another choice of orbitals often changes a share by 10 to 60% of itself, and typically moves a centre by 0.1 eV, or by 0.3 for an early metal's d and 0.7 for a metal's p."}, "notes": ["The DFT code projects the states on free atoms' orbitals, made orthogonal by Löwdin's method, and our own script averages over energy, so counts and shares are approximate.", "A shell's centre is the mean energy of the middle 80% of its filled states, over all its element's atoms, and its marks are the means around their 10% and 90% points. Its count includes its share of the bonds, so a formally empty shell has one too.", "What a shell has below the lowest energy that is counted, as in the 2s bands of N, O and F, is left out, so its count can be short.", "Energies are from the valence-band top, and states are counted down to −12 eV, or −17 for Rb 4p and K 3p. A shell may have gaps between its marks, so its centre is a mean and needn't be a level. Weight in a distant band can pull a mark far out, and the centre too.", "The U lowers the filled states of the shell that it acts on and raises the empty ones, so these figures depend on its size.", "In reality the 5f states of Pu are much changed by spin–orbit coupling and by correlation, which are left out, so their figures are only a rough guide.", "The shares of the highest filled and the lowest empty state are means over any states that are degenerate with them. Those within 0.3 eV can differ, since a flatter band nearby can outweigh that state.", "The rest of the states lies in shells that aren't named, such as most elements' outer s, or in no orbital, as between the atoms. At the lowest empty state it is so large that the named shells are a poor description. Most metals' empty p shells aren't projected on, so their neighbours' counts and shares take in part of that weight.", "The d shell of Pu is wide enough to take in part of the neighbours' states, so its weight in the filled states can be too high.", "These states are calculated without spin–orbit coupling, which would split Rb 4p.", "The remaining notes are on the crystal's structure and ground state.", "With spin–orbit coupling a gap in r²SCAN+U is usually too narrow, so it needn't be nearer the real one than the gap without.", "r²SCAN+U can choose the wrong magnetic order, or give one to a crystal that really has none."], "caution": "The crystal's structure or ground state is in some doubt; see the notes after the results.", "structure": {"cell": {"a": 6.558, "b": 6.811, "c": 11.082, "beta": 123.96}, "sites": [["Rb", "2a", 0, 0, 0], ["K", "4e", 0.2131, 0.044, 0.7252], ["Pu", "2d", 0.5, 0, 0.5], ["F", "4e", 0.1688, 0.1576, 0.4693], ["F", "4e", 0.2238, 0.7392, 0.3944], ["F", "4e", 0.4179, 0.1043, 0.2813]], "relaxed_in": "r²SCAN+U (U = 1 eV on Pu)", "starting_structure": "a calculated one from the Alexandria database"}, "values": {"filled_shells": {"Rb 4p": {"electrons_per_atom": 6.0, "centre_eV": -11.15, "lower_mark_eV": -11.2, "upper_mark_eV": -11.1}, "K 3p": {"electrons_per_atom": 6.0, "centre_eV": -13.91, "lower_mark_eV": -14.0, "upper_mark_eV": -13.8}, "Pu 6d": {"electrons_per_atom": 0.9, "centre_eV": -5.62, "lower_mark_eV": -6.0, "upper_mark_eV": -5.3}, "Pu 5f": {"electrons_per_atom": 5.2, "centre_eV": -0.5, "lower_mark_eV": -3.0, "upper_mark_eV": 0.0}, "F 2p": {"electrons_per_atom": 5.6, "centre_eV": -5.12, "lower_mark_eV": -5.8, "upper_mark_eV": -4.6}}, "shares_within_0.3_eV_of_the_valence_band_top_percent": {"Pu 5f": 96, "F 2p": 3, "the rest": 1}, "shares_within_0.3_eV_of_the_conduction_band_bottom_percent": {"Pu 5f": 91, "F 2p": 5, "the rest": 4}, "shares_of_the_highest_filled_state_percent": {"Pu 5f": 97, "F 2p": 2, "the rest": 1}, "shares_of_the_lowest_empty_state_percent": {"Pu 6d": 3, "F 2p": 1, "the rest": 96}, "other_spins_edge_below_the_valence_band_top_eV": 4.49, "other_spins_edge_above_the_conduction_band_bottom_eV": 0.14, "top_and_bottom_have_opposite_spins": false}, "ground_state": {"method": "r²SCAN+U", "program": "dft", "energy_above_hull_meV_per_atom": 44, "magnetic_order": "ferromagnetic", "kind_of_order_is_decided_in_this_method": false}, "notes_on_the_results": {"notes": ["The highest energy at which Rb 4p holds most of the states is −11.07 eV, and the next band begins 4.95 eV above that. The highest energy at which K 3p holds most of the states is −13.82 eV, and the next band begins 2.60 eV above that.", "The remaining notes are on the crystal's structure and ground state.", "The ground state's moments on plutonium are the spins alone, without the orbital moments that spin–orbit coupling brings. The real moments on plutonium, and their order, may be quite different, or they may vanish.", "The magnetic order is undecided, since the lowest states are too close to rank with confidence.", "The electrons with a U may settle in several states, and this is the lowest that a search found in this cell."]}, "run_times": {"this_property": ["r²SCAN+U single point with density of states (20 atoms, 48 k-points, 432-point k-mesh for the density of states, spin-polarised): 81 s on 16 vCPUs (AMD EPYC)."]}}